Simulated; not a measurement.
{"formula": "CsReBrCl3", "space_group": "Ama2", "property": "refractive index and optical absorption", "method": {"name": "r²SCAN+rVV10 by independent particles, moved to HSE06's gap, without excitons, local fields, phonons or spin–orbit coupling", "program": "dft", "known_error": "In our tests on 54 crystals with direct gaps over 1.2 eV, it missed the refractive index measured below the gap by 3% on average, while Abbe numbers were about a quarter too high, and absorption near the edge was often only half the measured."}, "notes": ["If p, d or f levels of Re form a band edge, spin–orbit coupling mixes them, which can brighten a weak or forbidden transition, though not one that parity forbids.", "The onsets share the error of HSE06's gap. We have no test on such crystals, and in our tests on other compounds of early transition metals HSE06 was usually wider than the measured gap, mostly an edge of absorption, by 0.4 to 1.0 eV.", "The remaining notes are on the crystal's structure and ground state.", "The gap of a halide in r²SCAN+rVV10 is typically 25 to 35% too narrow, by our tests."], "caution": "Some of these results are doubtful; see the notes after them.", "values": {"refractive_index_at_long_wavelengths": 2.2, "electronic_permittivity": 4.86, "refractive_index_at_589_nm": 1.76, "refractive_index_at_589_nm_by_polarisation": {"along a": 1.53, "along b": 1.56, "along c": 2.13}, "birefringence_at_long_wavelengths": 0.187, "birefringence_at_589_nm": 0.606, "abbe_number": null, "onset_of_direct_absorption_at_1_per_μm_eV": 1.87, "onset_above_band_gap_eV": 0.03, "onset_of_direct_absorption_at_10_per_μm_eV": 1.88, "direct_absorption_at_589_nm_per_μm": 0.0082, "efficiency_of_an_ideal_solar_cell_0.5_μm_thick_by_direct_absorption_percent": 13.2}, "structure": {"cell": {"a": 10.782, "b": 14.171, "c": 14.029}, "sites": [["Cs", "4a", 0, 0, 0], ["Cs", "4b", 0.25, 0.0974, 0.3905], ["Cs", "4b", 0.25, 0.3201, 0.1132], ["Re", "4b", 0.25, 0.1418, 0.7741], ["Re", "8c", 0.1366, 0.283, 0.7266], ["Br", "4b", 0.25, 0.4336, 0.6772], ["Br", "8c", 0.013, 0.1371, 0.7762], ["Cl", "4b", 0.25, 0.0609, 0.6307], ["Cl", "4b", 0.25, 0.1617, 0.9383], ["Cl", "4b", 0.25, 0.468, 0.3353], ["Cl", "8c", 0.0736, 0.1346, 0.1965], ["Cl", "8c", 0.0999, 0.3507, 0.8757], ["Cl", "8c", 0.1008, 0.2475, 0.5676]], "relaxed_in": "r²SCAN+rVV10", "starting_structure": "a calculated one from the Materials Project"}, "ground_state": {"method": "r²SCAN+rVV10", "program": "dft", "energy_above_hull_meV_per_atom": 57, "magnetic_order": "none"}, "notes_on_the_results": {"notes": ["Every transition is moved up by 0.52 eV, which makes the least direct gap 1.87 eV, as in HSE06. The band gap in HSE06 is 1.84 eV, and without phonons nothing is absorbed between the two.", "The transition across r²SCAN+rVV10's least direct gap, at Γ, is weak: its Kane energy 2|p|²/m is 0.02 eV, as a mean over polarisations (0.00 along a, 0.00 along b and 0.05 along c). The first transition at that point whose mean Kane energy is 1 eV or more lies 2.06 eV higher. But absorption is strong just above that gap, so the transition across the least direct gap doesn't describe the edge.", "Up to 9 eV, the mean ε₂, smoothed by 0.1 eV, has 8 peaks, of which the lowest in energy and the most prominent are 3.8 at 1.9 eV, 3.2 at 2.8 eV, 5.2 at 4.2 eV and 3.9 at 7.4 eV.", "Light of 589 nm lies above the direct gap, so the index there is the real part of a complex one, which we haven't tested and which can change fast with the wavelength. The mean index doesn't rise from 656 nm to 486, where it is 3.44 and 2.45, so it has no Abbe number.", "Sunlight (AM1.5G) offers 18.6 mA/cm² above the band gap of 1.84 eV, of which a film 500 nm thick on a mirror, with no reflection at its front, absorbs 9.4. With only the radiative loss of a perfect absorber with that gap, a film's efficiency would be 13.2%.", "Spin–orbit coupling, which is left out, narrows the least direct gap by 0.09 eV, and may move the onsets by as much."]}, "run_times": {"this_property": ["HSE06 single point with band energies (36 atoms, 4 k-points, bands at 4 k-points): 39 s on 32 vCPUs (AMD EPYC).", "r²SCAN+rVV10 single point with independent-particle optics (36 atoms, 3×3×3 k-mesh, 373 bands, k·p interpolation between the k-points): 1.7 min on 16 vCPUs (AMD EPYC).", "r²SCAN+rVV10 single point with independent-particle optics (36 atoms, 3×3×3 k-mesh, 1 k-point for the optics, 86 empty bands): 65 s on 16 vCPUs (AMD EPYC).", "Together these used 65 vCPU-minutes."]}}